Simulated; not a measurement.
{"formula": "Zr2Pd2Ga3", "space_group": "C2/m", "property": "plasma frequency and Fermi velocity", "method": {"name": "r²SCAN", "program": "The DFT code and BoltzTraP2 26.3.1", "known_error": "In our tests on 28 metals, its plasma frequencies missed the measured ones by 13% in the median and were mostly too high, most of all in the magnets Fe and FeSn, at 1.7 and 2.6 times the measured."}, "notes": ["BoltzTraP2 interpolated the bands from 468 irreducible k-points. The sums over the Fermi surface are at 300 K, without spin–orbit coupling. The plasma frequency is Drude's, unscreened. All electrons are taken to have one mean free path λ, which isn't calculated. Correlations that make electrons heavier are left out."], "structure": {"cell": {"a": 9.857, "b": 4.158, "c": 6.429, "beta": 114.46}, "sites": [["Zr", "4i", 0.3521, 0, 0.2221], ["Pd", "4i", 0.3543, 0, 0.7792], ["Ga", "2a", 0, 0, 0], ["Ga", "4i", 0.1064, 0, 0.4391]], "relaxed_in": "r²SCAN", "starting_structure": "a calculated one from the Alexandria database"}, "values": {"plasma_frequency_eV": 3.6, "rms_fermi_velocity_1e5_m_per_s": 4.8, "resistivity_times_mean_free_path_1e-16_ohm_m2": 19.1, "lowest_plasma_frequency_eV": 2.92, "highest_plasma_frequency_eV": 4.16, "resistivity_times_mean_free_path_along_best_axis_1e-16_ohm_m2": 14.5, "resistivity_times_mean_free_path_along_worst_axis_1e-16_ohm_m2": 28.0}, "ground_state": {"method": "r²SCAN", "program": "dft", "energy_above_hull_meV_per_atom": 59, "magnetic_order": "none"}, "notes_on_the_results": {"notes": ["The plasma frequency is 4.16 eV at 9° from a, 3.60 along b and 2.92 at 9° from the normal to the ab plane, with a root mean square of 3.60. On their own k-mesh, these sums have 0.37 states per eV and atom at the Fermi level.", "The resistivity times λ is 14.5 × 10⁻¹⁶ Ω m² at 11° from a, 19.0 along b and 28.0 at 11° from the normal to the ab plane, with a harmonic mean of 19.1."]}, "run_times": {"this_property": ["r²SCAN single point with band energies, 3 runs (7 atoms, 400 k-points): from 8 s (bands at 186 k-points) to 15 s (bands at 320 k-points) on 16 vCPUs (AMD EPYC), summing to 33 s.", "BoltzTraP2, band interpolation and Boltzmann transport, 2 runs (7 atoms, 5 bands): 4 s (186 irreducible k-points) and 5 s (468 irreducible k-points) on 4 vCPUs (Intel Xeon).", "Together these used 9.4 vCPU-minutes."]}}